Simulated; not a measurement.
{"formula": "YIr2Al2", "space_group": "I4/mmm", "property": "Mössbauer parameters", "of": {"nucleus": "193Ir"}, "method": {"name": "r²SCAN", "program": "dft", "known_error": "These runs use's own PAW data, which differ from the ground state's."}, "notes": ["Spin–orbit coupling is left out, which can move the gradients at and beside Ir. In our tests it moved some heavy elements' by next to nothing, and Bi's in Bi₂Se₃ by over half."], "values": {"sites": {"Ir": {"isomer_shift_mm_per_s": 1.67, "quadrupole_splitting_mm_per_s": -4.03, "Vzz_1e21_V_per_m2": -26.1, "asymmetry": 0, "Vzz_axis": "along c (towards a neighbouring Ir)"}}}, "structure": {"cell": {"a": 3.935, "c": 11.511}, "sites": [["Y", "2a", 0, 0, 0], ["Ir", "4e", 0, 0, 0.3856], ["Al", "4d", 0, 0.5, 0.25]], "relaxed_in": "r²SCAN", "starting_structure": "a calculated one from the Open Quantum Materials Database"}, "ground_state": {"method": "r²SCAN", "program": "dft", "energy_above_hull_meV_per_atom": 72, "magnetic_order": "none"}, "notes_on_the_results": {"notes": ["The parameters are for atoms at rest. Velocities are for the γ ray of 73 keV. The splitting has the sign of eQVzz, for the ground level's tabulated quadrupole moment Q of +751 mb (Stone, IAEA, INDC(NDS)-0833, 2021).", "By Löwdin's projections in the DFT code, Ir's d orbitals hold 8.26 electrons, and dxy + dx²−y² − (dxz + dyz)/2 − dz² is +0.10, with z along the axis of Vzz. These counts move charge from anions to cations, so they compare only between sites with like neighbours, and to about 0.03 electron. A positive imbalance makes Vzz more positive, but uneven p orbitals, which aren't counted, often outweigh it.", "The isomer shift is against Ir metal, from the density at the nucleus by a straight line that is fitted to the measured shifts of 7 sites. So few sites make the known error itself unsure, and five of them are complex ions, which we calculated in salts of our own choice."]}, "run_times": {"this_property": ["r²SCAN single point with electric field gradients (5 atoms, 4,608 k-points): 61 s on 4 vCPUs (Intel Xeon).", "r²SCAN single point with electric field gradients on a coarser k-mesh as a check (5 atoms, 2,048 k-points): 16 s on 4 vCPUs (Intel Xeon).", "r²SCAN single point (5 atoms, 972 k-points): 9 s on 4 vCPUs (Intel Xeon).", "Together these used 5.7 vCPU-minutes."]}}